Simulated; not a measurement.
{"formula": "GaCl4", "space_group": "C2/m", "property": "refractive index and optical absorption", "method": {"name": "r²SCAN+rVV10 by independent particles, moved to HSE06's gap, without excitons, local fields, phonons or spin–orbit coupling", "program": "dft", "known_error": "In our tests on three crystals of molecules or rare-gas atoms the refractive index was 6 to 9% too high, partly because their relaxed cells are denser than the measured ones."}, "notes": ["Local fields, which are strong in a molecule or a molecular ion, would lower the index most along its bonds, and can halve the birefringence.", "The onsets rest on HSE06's gap, which is too narrow in such crystals, and leave out excitons, which lower a real edge and so take back much of that error, or reverse it. In our two tests, that gap lay 0.3 and 0.4 eV above the measured edge of absorption.", "The remaining notes are on the crystal's structure and ground state.", "In a crystal of molecules, the gap in r²SCAN+rVV10 was typically 35 to 45% narrower than by G₀W₀ in our tests."], "caution": "Some of these results are doubtful; see the notes after them.", "structure": {"cell": {"a": 12.157, "b": 6.737, "c": 6.822, "beta": 94.01}, "sites": [["Ga", "4i", 0.1287, 0, 0.082], ["Cl", "4g", 0, 0.2422, 0], ["Cl", "4i", 0.1663, 0, 0.3886], ["Cl", "4i", 0.252, 0, 0.876], ["Cl", "4i", 0.418, 0, 0.4659]], "relaxed_in": "r²SCAN+rVV10", "starting_structure": "a calculated one from the Open Quantum Materials Database"}, "values": {"refractive_index_at_long_wavelengths": 1.72, "electronic_permittivity": 2.95, "refractive_index_at_589_nm": 1.74, "refractive_index_at_589_nm_by_polarisation": {"along b": 1.64, "at 9° from c": 1.71, "nearly perpendicular to the bc plane": 1.87}, "birefringence_at_long_wavelengths": 0.211, "birefringence_at_589_nm": 0.233, "abbe_number": 37, "onset_of_direct_absorption_at_1_per_μm_eV": 4.81, "onset_above_band_gap_eV": 0.37, "onset_of_direct_absorption_at_10_per_μm_eV": 5.73, "direct_absorption_at_589_nm_per_μm": 0, "efficiency_of_an_ideal_solar_cell_0.5_μm_thick_by_direct_absorption_percent": 0.0}, "ground_state": {"method": "r²SCAN+rVV10", "program": "dft", "energy_above_hull_meV_per_atom": 6, "magnetic_order": "none"}, "notes_on_the_results": {"notes": ["Every transition is moved up by 1.24 eV, which makes the least direct gap 4.50 eV, as in HSE06. The band gap in HSE06 is 4.45 eV, and without phonons nothing is absorbed between the two.", "The transition across r²SCAN+rVV10's least direct gap, at Γ, is forbidden or nearly so: its Kane energy 2|p|²/m is under 0.01 eV. The first transition at that point whose mean Kane energy is 1 eV or more lies 1.65 eV higher.", "Direct absorption that is under 1 per μm, but can still matter in a thick piece, begins at the least direct gap of 4.50 eV.", "Some polarisation reaches 1 per μm at 4.69 eV, but from 4.88 to 5.46 eV none does, and only at 5.68 eV do they all. The first polarisation lies perpendicular to the bc plane and the last at 38° from c, 51° apart. In between, the strongest absorption falls back to 0.00 per μm, at 4.96 eV.", "Up to 11 eV, the mean ε₂, smoothed by 0.1 eV, has peaks of 3.9 at 5.9 eV, 1.5 at 7.1 eV, 3.3 at 8.7 eV and 6.5 at 9.7 eV.", "A weaker band lies below the main absorption, and the onset at 1 per μm may be either's.", "The remaining notes are on the crystal's structure and ground state.", "The crystal's relaxation began in space group P-1 with 10 atoms in the primitive cell, and ended within 0.03 Å of the higher symmetry of space group C2/m."]}, "run_times": {"this_property": ["HSE06 single point with band energies (10 atoms, 3×3×3 k-mesh, bands at 8 k-points): 9 s on 16 vCPUs (AMD EPYC).", "r²SCAN+rVV10 single point with independent-particle optics (10 atoms, 64 k-points, 91 bands, k·p interpolation between the k-points): 33 s on 4 vCPUs (AMD EPYC).", "r²SCAN+rVV10 single point with independent-particle optics (10 atoms, 64 k-points, 1 k-point for the optics, 22 empty bands): 25 s on 4 vCPUs (AMD EPYC).", "Together these used 6.3 vCPU-minutes."]}}